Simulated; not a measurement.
{"formula": "Ba2MgIn2Sb4", "space_group": "C2/m", "property": "orbital make-up of the electronic states", "method": {"name": "r²SCAN+rVV10, with Löwdin's projections of the states", "program": "our DFT code", "known_error": "In our tests on 61 crystals, our DFT code and VASP agreed within 0.05 eV on a centre and 1 point on a share nine times in ten, but another choice of orbitals often changes a share by 10 to 60% of itself, and typically moves a centre by 0.1 eV, or by 0.3 for an early metal's d and 0.7 for a metal's p."}, "notes": ["Our DFT code projects the states on free atoms' orbitals, made orthogonal by Löwdin's method, and our own script averages over energy, so counts and shares are approximate.", "A shell's centre is the mean energy of the middle 80% of its filled states, over all its element's atoms, and its marks are the means around their 10% and 90% points. Its count includes its share of the bonds, so a formally empty shell has one too.", "Energies are from the Fermi level, and states are counted down to −17 eV. A shell may have gaps between its marks, so its centre is a mean and needn't be a level. Weight in a distant band can pull a mark far out, and the centre too.", "Densities of states are of both spins, and are converged to about 5%, except beside narrow peaks and in dips. Those at the Fermi level are averaged over about 0.1 eV, so beside a steep edge they take in its tail.", "The rest of the states lies in shells that aren't named, such as most elements' outer s, or in no orbital, as between the atoms. Most metals' empty p shells aren't projected on, so their neighbours' counts and shares take in part of that weight.", "The empty d shell of Ba is projected on for the shares, and not for the counts.", "The d shell of Ba is wide enough to take in part of the neighbours' states, so its weight at the Fermi level can be too high.", "These states are calculated without spin–orbit coupling, which would split Ba 5p, In 5p and Sb 5p."], "structure": {"cell": {"a": 16.853, "b": 5.108, "c": 7.054, "beta": 110.46}, "sites": [["Ba", "4i", 0.1324, 0, 0.6033], ["Mg", "2a", 0, 0, 0], ["In", "4i", 0.3353, 0, 0.0001], ["Sb", "4i", 0.2017, 0, 0.1982], ["Sb", "4i", 0.4922, 0, 0.7367]], "relaxed_in": "r²SCAN+rVV10", "starting_structure": "a calculated one from the Alexandria database"}, "values": {"filled_shells": {"Ba 5p": {"electrons_per_atom": 6.0, "centre_eV": -14.4, "lower_mark_eV": -14.6, "upper_mark_eV": -14.0}, "In 5s": {"electrons_per_atom": 1.3, "centre_eV": -6.03, "lower_mark_eV": -10.5, "upper_mark_eV": -1.5}, "In 5p": {"electrons_per_atom": 2.0, "centre_eV": null, "lower_mark_eV": null, "upper_mark_eV": -1.5}, "Sb 5s": {"electrons_per_atom": 1.7, "centre_eV": -9.38, "lower_mark_eV": -10.7, "upper_mark_eV": -5.2}, "Sb 5p": {"electrons_per_atom": 4.0, "centre_eV": -2.71, "lower_mark_eV": -5.4, "upper_mark_eV": -1.3}}, "states_at_the_fermi_level_per_eV_per_atom": 0.22, "mean_states_per_eV_per_atom_in_ranges_from_the_fermi_level": {"−1.5 to 0 eV": 0.27, "−0.3 to 0 eV": 0.2, "0 to 0.3 eV": 0.22, "0 to 1.5 eV": 0.43}, "shares_at_the_fermi_level_percent": {"Sb 5p": 37, "In 5p": 18, "Ba 5d": 17, "In 5s": 13, "Sb 5s": 5, "the rest": 11}, "states_at_the_fermi_level_per_eV_per_atom_of_its_element": {"Ba 5d": 0.17, "In 5s": 0.13, "In 5p": 0.18, "Sb 5s": 0.023, "Sb 5p": 0.18}}, "ground_state": {"method": "r²SCAN+rVV10", "program": "our DFT code", "energy_above_hull_meV_per_atom": 63, "magnetic_order": "none"}, "notes_on_the_results": {"notes": ["Part of In 5p lies far down, among the s bands, which pull its lower mark down to −10.4 eV, and can pull its centre too, which comes out at −4.68 eV, so neither is given as a value.", "Within 1.5 eV of the Fermi level the density of states, per eV and atom and averaged over about 0.1 eV, is highest (0.88) at the lower end of that range. Within 1.5 eV of the Fermi level it is lowest (0.12) at −0.55 eV."]}, "run_times": {"this_property": ["Our DFT code, r²SCAN+rVV10 single point with density of states, 2 runs (9 atoms, 294 k-points, 1,960-point k-mesh for the density of states): 68 to 76 s each on 16 vCPUs (AMD EPYC).", "Of these, the runs added for the analysis of the shells (methods run: r²SCAN+rVV10) used 20 vCPU-minutes.", "Of these, the runs added for the analysis of the Fermi level (methods run: r²SCAN+rVV10) used 18 vCPU-minutes.", "A calculation may also rest on runs that weren't added for it."]}}